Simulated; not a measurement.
{"formula": "FrEuMo2O8", "space_group": "P-3m1", "property": "refractive index and optical absorption", "method": {"name": "r²SCAN+U by independent particles, moved to HSE06's gap, without excitons, local fields, phonons or spin–orbit coupling", "program": "dft", "known_error": "We have no test on magnets, and in our tests on 54 other crystals with direct gaps over 1.2 eV, it missed the refractive index measured below the gap by 3% on average."}, "notes": ["Spin–orbit coupling, which is left out, splits a partly filled f shell, and may change the gap and this spectrum markedly.", "The onsets share the error of HSE06's gap. We have no test on trivalent europium, whose empty 4f level may set the gap, and in our tests on three chalcogenides of divalent europium, whose gaps start from 4f levels, HSE06 was 1 to 1.5 eV narrower than the measured gap.", "The remaining notes are on the crystal's structure and ground state.", "Nearly all the compounds of Fr from which the hull is built are copies of like elements' compounds, so a missing competing phase is likelier than usual.", "r²SCAN puts Eu's filled 4f levels too high, which narrows the gap of a compound of divalent Eu or closes it, and its volume can be 5% too small. It also binds trivalent Eu too weakly, by about 0.6 eV for each Eu atom beyond its usual error, in our test against measurement.", "Beside the open 4f shell of trivalent Ce, Eu or Yb, the gap in r²SCAN+U usually opens at the 4f levels, and was 4 to 8 times too narrow in our tests on five oxides.", "r²SCAN+U can choose the wrong magnetic order, or give one to a crystal that really has none."], "caution": "Some of these results are doubtful; see the notes after them.", "structure": {"cell": {"a": 6.07, "c": 8.462}, "sites": [["Fr", "1a", 0, 0, 0], ["Eu", "1b", 0, 0, 0.5], ["Mo", "2d", "1/3", "2/3", 0.2667], ["O", "2d", "1/3", "2/3", 0.0632], ["O", "6i", 0.1728, 0.8272, 0.3341]], "relaxed_in": "r²SCAN+U (U = 2.7 eV on Mo)", "starting_structure": "a guess, made by putting other elements into another crystal's structure, with its cell estimated from like compounds, by learned potentials and a fit to DFT's volumes"}, "values": {"refractive_index_at_long_wavelengths": 1.68, "electronic_permittivity": 2.82, "refractive_index_at_589_nm": 1.7, "refractive_index_at_589_nm_by_polarisation": {"across c": 1.7, "along c": 1.71}, "birefringence_at_long_wavelengths": 0.028, "birefringence_at_589_nm": 0.029, "abbe_number": 42, "onset_of_direct_absorption_at_1_per_μm_eV": 3.83, "onset_above_band_gap_eV": 0.03, "onset_of_direct_absorption_at_10_per_μm_eV": 7.64, "direct_absorption_at_589_nm_per_μm": 0, "efficiency_of_an_ideal_solar_cell_0.5_μm_thick_by_direct_absorption_percent": 0.2}, "ground_state": {"method": "r²SCAN+U", "program": "dft", "energy_above_hull_meV_per_atom": 29, "magnetic_order": "ferromagnetic", "kind_of_order_is_decided_in_this_method": false}, "notes_on_the_results": {"notes": ["Every transition is moved up by 2.98 eV, which makes the least direct gap 3.81 eV, as in HSE06. That is also its band gap, to within 0.02 eV.", "The transition across r²SCAN+U's least direct gap, at L, is forbidden or nearly so: its Kane energy 2|p|²/m is under 0.01 eV. No transition at that point up to 3.0 eV higher has a mean Kane energy of 1 eV.", "Some polarisation reaches 1 per μm at 3.82 eV, and each has done so by 4.24 eV. But they don't all reach it at once until 5.20 eV. By axis, it is first reached at 3.82 eV across c and 4.25 eV along c.", "Up to 11 eV, the mean ε₂, smoothed by 0.1 eV, has 5 peaks, of which the lowest in energy and the most prominent are 0.37 at 4.4 eV, 0.23 at 6.2 eV, 5.4 at 8.3 eV and 4.0 at 10.8 eV.", "The shift exceeds the gap that it corrects, so the strength of the absorption near the edge is uncertain. Where that absorption is strong, the index is uncertain too, even at long wavelengths. In a magnet one shift for all transitions is crude, and those within an ion's own shell, which colour many such crystals, are missing. Its magnetic order, with its orbitals, has less symmetry than the given structure, and so adds to any difference between polarisations. Domains, or warmth, would average that part out. r²SCAN+U misplaces the f levels of Eu, so the transitions from or to them are unreliable.", "The order of its spins splits polarisations that the given structure makes alike, so the spread of the onsets is unsure, and the birefringence may owe something to that order.", "The remaining notes are on the crystal's structure and ground state.", "The crystal lies 29 meV per atom above another structure of this formula, one built by analogy with a form of CsEuMo₂O₈, in space group Pccm.", "Its Eu has a moment of about 6 μB, which marks it as trivalent, or nearly so. The real trivalent ion has no moment in its ground state, since its orbital moment, which is left out here, cancels its spin. r²SCAN+U also puts its one empty majority-spin 4f level at or just above the Fermi level, which closes any real gap or makes it far too narrow.", "The magnetic order is undecided, since the lowest states are too close to rank with confidence.", "The gap depends on the order: in r²SCAN+U and on the same k-points, another state, with opposed spins and no net moment, has a gap that is 0.07 eV wider.", "A distortion to a lower symmetry strains the crystal by up to 1.1% and shifts atoms by up to 0.06 Å, which is averaged out in the structure that is given."]}, "run_times": {"this_property": ["HSE06 single point with band energies (12 atoms, 36 k-points, bands at 5 k-points, spin-polarised): 58 s on 32 vCPUs (Intel Xeon).", "r²SCAN+U single point with independent-particle optics, 2 runs (12 atoms, 144 k-points, spin-polarised): 67 s (1 k-point for the optics, 40 empty bands) and 13 min (73 empty bands, k·p interpolation between the k-points) on 16 vCPUs (Intel Xeon).", "Together these used 4.4 vCPU-hours."]}}